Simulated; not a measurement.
{"what": "The passage of one Ti atom through monolayer 1H-TaS₂ with O in place of one S of the upper face.", "series": ["Metals through monolayer 1H-TaS₂ with O in place of one S of the upper face (the metal changes)", "Ti through openings in monolayer 1H-TaS₂ (the opening changes)", "Ti through sheets with O in place of one chalcogen of the upper face (the sheet changes)"], "method": "Plane-wave PAW DFT in our DFT code, with a smooth cutoff about 540 eV, Gaussian smearing of 0.1 eV, a dipole correction and a search for lower electronic states at each minimum and top. Structures, and every value that names no other method, are from rev-vdW-DF2 on a shifted 2×2 k-mesh, at its own lattice constant. The values of r²SCAN+rVV10, RPBE are single points at those structures, and not their own minima or saddles. RPBE has no dispersion. In our tests r²SCAN+rVV10 made cells of this sheet magnetic with no guest, which is probably false and makes that method's values noisy. Each value under energies includes the change that rev-vdW-DF2 gave on a shifted 4×4 k-mesh. The periodic cell is neutral, with one guest, and the sheet free-standing, with no substrate, metal film or field. Energies are static, with no zero-point or thermal terms, and with collinear spin and no spin–orbit coupling.", "search": "The learned potential PET-MAD-S 1.6 proposed the structures: it dropped the atom on up to ten spots of each face (or of one, where they're alike) and put it at 16 random places in the sheet, all within 2.5 Å of the defect's middle, and relaxed 14 ways through, of which 3 had their minima relaxed in DFT. The minima and tops given here were then relaxed in rev-vdW-DF2, with every atom free and the cell fixed, the tops by a climbing elastic band. The atom was also dropped into the widest channel in rev-vdW-DF2 itself. The path is the lowest over all those hops, which may be joined through copies by symmetry. Hops that looked far lower than the highest weren't climbed. No path was tried on which the atom stays behind in place of one of the sheet's, so a lower route may exist.", "lab_check": "The barriers are unchecked, as we found no measured one for a metal's passage through a known opening. Against related measurements, mostly on supported sheets or bulk crystals, r²SCAN+rVV10 missed two of our marks. Taking a top under the free atom's energy plus 0.3 eV as passable, it gave 4 of 5 reported outcomes (3 of them inferred with DFT's help), but not the only one that was blocked, Au at bilayer silica. For K on graphene it gave a binding 46% (0.46 eV) stronger, and a height just over 7% lower, than those on graphite, against marks of 25% and 7%. It met our marks on 6 bond lengths in graphene's holes (1.2% off on average; 4 are EXAFS fits of N-doped carbon powders) and on adatoms' sites and magnetism (5 of 6 right, but not Co's site).", "known_errors": "The search can miss a lower path or minimum. A second one, with other random starts and twice the effort, moved 5 of 58 random cases' barriers by over 0.1 eV: one down by 0.4 eV (53%), and four up by 8 to 14%. Another learned potential led DFT to a barrier over 0.1 eV lower in 2 of 27 (by 4 to 5%), and to such a deeper minimum in 1 of 28 (by 7% of its binding). Cells about twice as large moved 10 barriers by 0.05 eV on average (1.5% of their mean, but 45% of the smallest), and their binding energies by up to 7%, though the cases that depend most on the k-mesh weren't among them. In 4 cases VASP, on the same structures, differed by up to 0.02 eV in the barrier (at most 8%) and up to 0.13 eV in the binding energy (29% of that one).", "definitions": "A minimum counts if the guest has pulled none of the sheet's atoms from its place and lies within 3.3 Å of the defect's axis, or else only where no other was found. A landing is the lowest such one that an atom dropped from that side relaxed into, which can lie within the sheet, or at which the proposed paths stopped at over 2.1 Å from the middle on that side, if the way from there has the same top. A barrier is the path's top over that landing, so it leaves out the energy to get away again afterwards. The binding energy is the free atom's and the empty sheet's, less that of the deepest minimum that counts, which needn't lie on the path. A height is over the sheet's middle plane, as that lies about the atom. The solid metal is hcp Ti.", "empty_sheet": {"cell": "Ta16O1S31", "unstrained_lattice_constant_A": 3.325, "faces_are_alike": false, "widest_straight_channel_radius_to_the_nuclei_A": 1.86, "cell_moment_muB": {"rev-vdW-DF2": 0.0, "r²SCAN+rVV10": 0.16, "RPBE": 0.0}, "work_function_of_the_upper_face_eV": 6.12, "about": "This is the lowest form that was found from starts near the plain cut. One whose atoms have hopped to other sites could be lower.", "largest_move_as_the_opening_relaxed_A": 0.2}, "free_atom_moment_muB": {"rev-vdW-DF2": 3.47, "r²SCAN+rVV10": 4.0, "RPBE": 3.67}, "energies": {"barrier_from_above_eV": {"rev-vdW-DF2": 3.41, "r²SCAN+rVV10": 3.58, "RPBE": 3.39}, "barrier_from_below_eV": {"rev-vdW-DF2": 3.04, "r²SCAN+rVV10": 3.21, "RPBE": 3.09}, "binding_energy_eV": {"rev-vdW-DF2": 7.01, "r²SCAN+rVV10": 6.38, "RPBE": 6.19}, "top_over_the_free_atom_eV": {"rev-vdW-DF2": -3.6, "r²SCAN+rVV10": -2.79, "RPBE": -2.8}, "deepest_minimum_over_the_solid_metal_eV": {"rev-vdW-DF2": -1.63}, "top_over_the_solid_metal_eV": {"rev-vdW-DF2": 1.78}, "deepest_minimum_over_an_adatom_on_the_perfect_sheet_eV": {"rev-vdW-DF2": -0.43, "r²SCAN+rVV10": -0.59, "RPBE": -0.4}, "top_over_an_adatom_on_the_perfect_sheet_eV": {"rev-vdW-DF2": 2.98, "r²SCAN+rVV10": 2.99, "RPBE": 2.99}}, "agreement": {"barrier_from_above": "The 3 functionals span 0.19 eV (6% of rev-vdW-DF2's value), and agree on the sign.", "binding_energy": "The 3 functionals span 0.82 eV (12% of rev-vdW-DF2's value), and agree on the sign.", "top_over_the_free_atom": "The 3 functionals span 0.81 eV (22% of rev-vdW-DF2's value), and agree on the sign."}, "rates": {"about": "log₁₀ of the passages a second of an atom at the upper landing, by Arrhenius's law with an assumed, and not calculated, attempt frequency of 10¹³ per second. It leaves out getting away on the far side, and the atom's leaving by easier ways.", "at_100_C": {"rev-vdW-DF2": -33.1, "r²SCAN+rVV10": -35.4, "RPBE": -32.8, "spread_in_decades": 2.6}, "at_400_C": {"rev-vdW-DF2": -12.5, "r²SCAN+rVV10": -13.8, "RPBE": -12.4, "spread_in_decades": 1.4}}, "landing_from_above": {"height_A": 2.11, "nearest_neighbours_A": {"O": [1.88], "S": [2.27, 2.27], "Ta": [2.79, 2.79, 3.11]}, "guest_hirshfeld_moment_muB": 0.0, "guest_bader_charge_e": 1.4, "largest_move_of_a_sheet_atom_A": 0.14, "cell_moment_muB": {"rev-vdW-DF2": 0.0, "r²SCAN+rVV10": 0.84, "RPBE": 0.0}, "work_function_of_the_upper_face_eV": 5.38}, "landing_from_below": {"height_A": -2.27, "nearest_neighbours_A": {"S": [2.23, 2.23, 2.24], "Ta": [2.96, 2.97, 2.97]}, "guest_hirshfeld_moment_muB": 0.0, "guest_bader_charge_e": 1.33, "largest_move_of_a_sheet_atom_A": 0.26, "cell_moment_muB": {"rev-vdW-DF2": 0.0, "r²SCAN+rVV10": 0.79, "RPBE": 0.0}, "work_function_of_the_upper_face_eV": 6.03}, "top_of_the_path": {"height_A": -0.27, "nearest_neighbours_A": {"O": [1.93], "S": [2.26, 2.4, 2.46, 2.65], "Ta": [2.67, 2.72, 2.89, 3.17]}, "guest_hirshfeld_moment_muB": 0.0, "guest_bader_charge_e": 1.47, "sheet_bonds_opened": ["O–Ta from 2.10 to 4.03 Å", "S–Ta from 2.48 to 3.17 Å", "S–Ta from 2.51 to 4.27 Å"], "sheet_bonds_made": ["S–Ta from 4.22 to 2.68 Å"], "largest_move_of_a_sheet_atom_A": 1.77, "cell_moment_muB": {"rev-vdW-DF2": 0.0, "r²SCAN+rVV10": 0.8, "RPBE": 0.0}, "work_function_of_the_upper_face_eV": 5.77, "energy_of_bending_the_sheet_alone_eV": 4.97}, "path": {"about": "From above to below, in rev-vdW-DF2, without the finer mesh. Energies count from the landing from above, and the images' include the smearing's entropy.", "steps": [{"minimum_eV": 0.0, "height_A": 2.11, "nearest_neighbours_A": {"O": [1.88], "S": [2.27, 2.27], "Ta": [2.79, 2.79, 3.11]}}, {"hop": "climbed", "top_eV": 3.44, "images_height_A": [2.11, 1.98, 1.22, 0.66, -0.27, -0.87, -1.52, -2.1, -2.27], "images_eV": [0.0, 1.06, 2.07, 2.56, 3.45, 3.32, 1.97, 1.28, 0.38], "images_cell_moment_muB": [0, 0, 0, 0, 0, 0, 0, 0, 0]}, {"minimum_eV": 0.37, "height_A": -2.27, "nearest_neighbours_A": {"S": [2.23, 2.23, 2.24], "Ta": [2.96, 2.97, 2.97]}}], "crosses_this_far_from_the_axis_A": 1.3, "higher_paths_tops_eV": [4.01, 4.08]}, "structures": {"about": "Cartesian positions in Å, from rev-vdW-DF2, of the guest and of 24 of the sheet's atoms about its way.", "cell": [[13.302, 0.0, 0.0], [-6.651, 11.52, 0.0], [0.0, 0.0, 17.0]], "empty": ["Ta -1.56 0.92 -0.04", "O 0.02 -0.03 0.97", "S 0.00 0.00 -1.77", "Ta -3.33 3.86 0.03", "S -1.64 2.83 1.54", "S -1.69 2.88 -1.56", "Ta -0.03 -1.82 -0.04", "S 1.62 -2.82 1.55", "S 1.64 -2.88 -1.55", "Ta 1.55 0.95 -0.03", "S 3.25 0.01 1.54", "S 3.32 0.02 -1.54", "Ta 0.03 3.80 -0.02", "S 1.65 2.83 1.56", "S 1.69 2.87 -1.58", "S 0.00 5.75 1.53", "Ta 3.33 -1.94 -0.01", "Ta 3.31 3.86 0.02", "Ta -5.01 0.96 0.03", "S -3.26 0.00 1.53", "S -3.33 0.02 -1.54", "Ta -3.29 -1.94 -0.02", "S -1.62 -2.84 1.56", "S -1.64 -2.90 -1.58"], "landing_from_above": ["Ti -0.01 1.50 2.09", "Ta -1.64 0.92 -0.09", "O 0.00 -0.08 1.07", "S 0.00 0.02 -1.72", "Ta -3.36 3.86 0.00", "S -1.75 2.87 1.61", "S -1.66 2.89 -1.54", "Ta 0.00 -1.86 -0.07", "S 1.63 -2.85 1.53", "S 1.65 -2.88 -1.58", "Ta 1.64 0.91 -0.09", "S 3.24 -0.01 1.56", "S 3.35 0.01 -1.59", "Ta 0.01 3.84 0.04", "S 1.75 2.87 1.61", "S 1.66 2.89 -1.54", "S 0.00 5.75 1.60", "Ta 3.30 -1.91 -0.02", "Ta 3.36 3.87 0.00", "Ta -4.95 0.95 0.03", "S -3.24 -0.01 1.57", "S -3.35 0.01 -1.59", "Ta -3.30 -1.91 -0.02", "S -1.63 -2.85 1.53", "S -1.66 -2.88 -1.58"], "landing_from_below": ["Ti -0.01 1.97 -2.37", "Ta -1.61 0.88 -0.13", "O 0.00 0.05 0.85", "S 0.01 -0.22 -1.91", "Ta -3.37 3.89 0.08", "S -1.61 2.79 1.47", "S -1.85 2.97 -1.62", "Ta 0.00 -1.85 -0.02", "S 1.63 -2.81 1.58", "S 1.64 -2.94 -1.53", "Ta 1.61 0.88 -0.13", "S 3.24 0.02 1.53", "S 3.36 0.00 -1.62", "Ta 0.00 3.85 -0.07", "S 1.61 2.79 1.47", "S 1.85 2.96 -1.62", "S 0.00 5.74 1.54", "Ta 3.30 -1.90 -0.02", "Ta 3.37 3.89 0.08", "Ta -4.97 0.94 0.03", "S -3.23 0.02 1.53", "S -3.36 0.00 -1.62", "Ta -3.30 -1.90 -0.02", "S -1.63 -2.81 1.57", "S -1.65 -2.94 -1.52"], "top_of_the_path": ["Ti -0.23 1.32 -0.40", "Ta -2.71 1.18 -1.36", "O 0.49 -0.06 0.75", "S -0.66 -0.14 -2.08", "Ta -3.27 3.93 -0.01", "S -1.56 2.59 1.23", "S -1.48 3.21 -1.77", "Ta -0.01 -1.84 -0.21", "S 1.53 -2.82 1.57", "S 1.72 -2.83 -1.54", "Ta 2.16 1.08 0.89", "S 3.62 -0.22 2.11", "S 3.19 0.04 -1.10", "Ta 0.05 4.14 0.17", "S 1.70 3.10 2.01", "S 1.62 2.68 -1.11", "S 0.02 5.91 1.74", "Ta 3.38 -2.01 0.22", "Ta 3.37 3.85 0.23", "Ta -5.19 0.94 -0.07", "S -3.12 0.04 0.82", "S -4.06 -0.44 -2.24", "Ta -3.38 -2.06 -0.35", "S -1.63 -2.73 1.34", "S -1.62 -3.02 -1.75"]}, "run_times": ["relaxation with rev-vdW-DF2 in our DFT code (3 atoms): 9 s on 8 vCPUs (AMD EPYC).", "starting structures, relaxed by the learned potential PET-MAD-S 1.6 (48 atoms): 43 s on 4 vCPUs (AMD EPYC).", "rev-vdW-DF2 relaxations in our DFT code, with searches for lower electronic states, 15 runs (48 to 49 atoms): 152 to 616 s each on 16 vCPUs (AMD EPYC).", "a search for resting places and paths, by the learned potential PET-MAD-S 1.6 (49 atoms): 1,054 s on 8 vCPUs (AMD EPYC).", "rev-vdW-DF2 climbing elastic band in our DFT code, with a search for lower electronic states at its top, 4 runs (49 atoms): 456 to 949 s each on 16 vCPUs (AMD EPYC).", "single points in our DFT code, with searches for lower electronic states, by rev-vdW-DF2, r²SCAN+rVV10, RPBE, 5 runs (1 to 49 atoms): 159 to 2,449 s each on 16 vCPUs (AMD EPYC).", "single points in our DFT code, with searches for lower electronic states, by rev-vdW-DF2 (48 atoms): 132 s on 16 vCPUs (AMD EPYC).", "rev-vdW-DF2 single points of the free atom in our DFT code, from 2 starts of its spin, with searches for lower electronic states (1 atoms): 237 s on 8 vCPUs (Intel Xeon).", "r²SCAN+rVV10 single points of the free atom in our DFT code, from 2 starts of its spin, with searches for lower electronic states (1 atoms): 177 s on 8 vCPUs (Intel Xeon).", "RPBE single points of the free atom in our DFT code, from 2 starts of its spin, with searches for lower electronic states (1 atoms): 212 s on 8 vCPUs (Intel Xeon).", "rev-vdW-DF2 relaxation of the solid metal in our DFT code (2 atoms): 27 s on 8 vCPUs (Intel Xeon)."]}